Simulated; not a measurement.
{"material": "amorphous Si₇₉Al₂₁ oxide", "nominal_atomic_percent": {"Al": 7.25, "O": 65.46, "Si": 27.29}, "how_its_cells_were_made": "The learned potential PET-MAD-S 1.6 cooled 6 melts of about 100 atoms (starting temperature 3900 to 4400 K) at 86 to 97 K/ps, with its pressure corrected to DFT's, to 45% of their starting temperature, and then to 300 K in a few ps. VASP, in r²SCAN+rVV10 without spin, then relaxed each glass's atoms and volume at 0 K. Springs kept the hot anions from pairing. So fast a quench leaves more disorder than a real glass has, and the composition may really crystallise or unmix.", "cell": "Number 3 of 6. One cell's values scatter about the glass's.", "atoms_in_the_cell": {"Al": 8, "O": 66, "Si": 27}, "structure": {"method": "A learned potential's quench, last relaxed in r²SCAN+rVV10 by our DFT code.", "cubic_cell_side_angstrom": 11.391, "positions_angstrom": {"Al": [[3.23, 10.81, 6.51], [5.07, 3.75, 8.51], [7.04, 7.56, 8.34], [9.83, 8.01, 4.72], [3.31, 4.94, 10.81], [7.83, 6.0, 5.47], [8.42, 3.52, 4.87], [10.04, 7.9, 7.78]], "O": [[5.74, 0.73, 5.02], [8.9, 7.35, 0.16], [1.11, 0.67, 2.85], [7.64, 6.15, 7.31], [0.58, 2.21, 7.66], [7.39, 9.67, 2.07], [10.53, 0.46, 11.0], [8.82, 3.75, 8.28], [7.2, 9.26, 4.65], [2.9, 9.79, 7.81], [8.63, 4.97, 10.45], [10.89, 2.84, 10.04], [0.09, 4.57, 2.35], [4.01, 1.69, 0.13], [2.72, 1.01, 6.73], [9.37, 3.38, 3.5], [4.92, 3.12, 4.34], [9.14, 4.75, 5.94], [5.79, 11.18, 0.52], [9.13, 8.68, 6.4], [9.62, 9.36, 3.62], [7.72, 11.03, 6.45], [4.37, 2.24, 8.9], [1.9, 9.55, 3.26], [6.89, 4.66, 4.82], [10.11, 2.64, 1.13], [9.08, 5.11, 1.6], [3.8, 7.8, 3.63], [3.6, 4.93, 8.98], [6.49, 3.88, 9.45], [2.17, 3.05, 2.61], [4.7, 4.22, 0.22], [8.55, 6.94, 4.32], [0.31, 8.36, 7.66], [2.09, 8.29, 5.59], [3.4, 8.71, 10.14], [5.34, 4.12, 6.86], [8.47, 2.27, 10.49], [5.52, 8.64, 0.45], [6.78, 5.96, 0.61], [3.61, 11.29, 9.78], [5.78, 7.47, 9.49], [1.99, 2.07, 9.94], [4.18, 6.55, 11.34], [1.14, 2.31, 5.02], [1.15, 4.42, 8.95], [5.23, 1.32, 2.46], [2.53, 3.7, 6.82], [0.78, 10.27, 1.0], [8.67, 8.15, 9.02], [7.75, 9.69, 10.91], [11.19, 7.19, 5.42], [3.27, 1.18, 4.12], [7.89, 2.12, 5.64], [2.42, 5.62, 3.0], [1.99, 4.74, 0.5], [6.59, 8.69, 7.15], [10.15, 6.16, 7.98], [8.06, 0.15, 3.85], [1.86, 6.25, 7.14], [10.39, 9.29, 10.65], [4.99, 5.8, 2.42], [3.29, 11.04, 1.6], [3.78, 10.09, 5.07], [4.38, 5.6, 4.91], [1.19, 10.34, 9.84]], "Si": [[3.52, 1.49, 10.0], [8.13, 9.94, 3.48], [2.72, 10.0, 9.38], [5.27, 5.55, 0.88], [7.37, 0.67, 5.24], [4.55, 0.6, 1.18], [1.87, 1.85, 3.64], [7.62, 9.43, 6.2], [0.05, 10.49, 10.97], [1.0, 7.51, 6.47], [6.61, 9.81, 0.68], [8.03, 3.64, 9.71], [3.85, 6.2, 3.5], [1.79, 10.74, 2.17], [5.32, 4.34, 5.3], [9.99, 1.99, 11.06], [4.82, 1.56, 3.99], [9.05, 5.13, 7.53], [4.74, 7.94, 10.61], [8.37, 5.84, 0.39], [2.27, 4.91, 7.88], [1.75, 2.27, 6.53], [0.8, 2.84, 9.15], [10.02, 3.91, 2.15], [8.93, 8.64, 10.6], [1.67, 4.51, 2.06], [2.91, 8.93, 4.37]]}}, "density": {"method": "The volume that VASP's r²SCAN+rVV10 gave after the learned potential's quench.", "known_error": "It was 4% from the measured density (root mean square) in 45 oxide glasses and dense films.", "g_per_cm3": 2.28}, "thermal_conductivity": {"method": "Calculated by the harmonic theory of Allen and Feldman, in r²SCAN+rVV10 without spin, by our plane-wave PAW DFT code. That relaxed the cell's atoms again at its volume, to 0.003 eV/Å, and found its force constants by perturbation theory, at 500 eV and Γ. They were interpolated to 4×4×4 wavevectors, with the long-ranged forces of the Born charges. A mode's diffusivity sums its couplings to the others by the heat flux, and we gave that sum's delta function a Gaussian's standard deviation of 1.5 meV, which is four spacings of the lower half of the modes. The modes have Bose–Einstein statistics, and the structure is frozen at every temperature. Anharmonicity, the long free paths of sound waves, any electrons' heat and a film's interfaces are left out.", "known_error": "It usually reads low, and it failed its check on films. For about 55 bulk oxide glasses at room temperature, it gave a median 0.8 of the measured value, and 0.65 to 1.1 for eight in ten. About a quarter of those were measured as diffusivities, which we multiplied by our own heat capacities. For 19 oxide and nitride films the median was 0.8 too, but that range was 0.5 to 1.6, and it predicted the changes between one laboratory's films no better than assuming none. In–Zn and In–Ga–Zn oxides read 0.45 to 0.75, and no oxide of Hf or Zr could be checked. Other temperatures are nearly unchecked, and the cold values can be much lower still, as Si₃N₄'s was at 100 K.", "at_300_k_w_per_m_k": 0.955, "along_x_y_and_z_at_300_k_w_per_m_k": [0.87, 0.975, 1.02], "by_temperature_w_per_m_k": {"100 K": 0.483, "150 K": 0.668, "200 K": 0.796, "250 K": 0.887, "300 K": 0.955, "400 K": 1.05, "500 K": 1.11, "600 K": 1.14}}, "dielectric_response": {"method": "Perturbation theory in r²SCAN+rVV10 by our DFT code, on a shifted 2×2×2 mesh, with the ions' part from the harmonic modes at Γ. One soft mode can dominate that part in a cell.", "known_error": "These weren't themselves checked against measurements. In 356 oxide cells both constants were a median 2% above those of a method in VASP, whose static constant erred by about 25% against measured oxides. That one was 1.6 to 1.8 times too high for five of nine films with much La or Zr, and only 0.4 to 0.6 of the four highest measured constants, those of Nb₂O₅, SrTa₂O₆, LaLuO₃ and a bismuth borate.", "electronic_dielectric_constant": 2.2, "static_dielectric_constant": 4.23, "mean_born_charges_e": {"Al": 2.56, "O": -1.62, "Si": 3.19}}, "run_times": ["r²SCAN+rVV10 relaxation, perturbation theory with a field and Allen–Feldman sums in our DFT code (101 atoms): 451 s on 16 vCPUs (AMD EPYC)."]}